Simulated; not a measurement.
{"property": "hyperfine couplings of a paramagnetic defect, as ESR and ENDOR would see them", "host": "α-Al₂O₃", "formula": "Al2O3", "defect": "Ca on a site of Al next to N on a site of O", "symbol": "Ca_Al–N_O", "charge": 1, "spin_S": "1/2", "method": "Every coupling is calculated by DFT, and not measured, in the plane-wave PAW program VASP 6.6.1 (a patched build), with the tensors as in Szász, Hornos, Marsman and Gali (Phys. Rev. B 88, 075202). Each is under its method's name: the screened hybrid HSE06; DD-PBE0, an unscreened hybrid with a share of 1/ε∞ = 0.322 of exact exchange (with ε∞ from r²SCAN in our DFT code); the meta-GGA r²SCAN; or the GGA PBEsol. With less exact exchange a trapped carrier tends to spread further. The cell has 190 sites, on r²SCAN's lattice from our DFT code, with the Γ point alone, a cutoff of 400 eV and the PAW files Al_GW, Ca_sv_GW, N and O. The starting structure and the spin came from an earlier search over sites, shapes and spins, in r²SCAN and HSE06 in our DFT code. HSE06 relaxed it at that spin, aiming at forces under 0.05 eV/Å. Each method was then made self-consistent at that one structure and spin, from HSE06's orbitals. The contact term includes VASP's perturbative term for the core's polarisation at N and O, which VASP finds with a GGA's potential in every method. It leaves out the frozen core's polarisation at Al and Ca. The calculation is scalar-relativistic, with no spin–orbit coupling, and so has no g shift and no orbital term. It has no vibrations either. Nuclear spins, moments and abundances are from EasySpin's table, after Stone (IAEA INDC(NDS)-0658 and 0650).", "lab_check": "For nuclei other than transition-metal guests' own, the method passed its check against 73 measured couplings of 45 centres: HSE06's median error in a coupling's size was 7%, with 65 within 30%. DD-PBE0's was 7%, r²SCAN's 10% and PBEsol's 19%. HSE06's median error in 16 measured quadrupole couplings' sizes was 8%, and 58 of 71 centres had the point group of their source's model. Signs weren't checked, and many of the measured values were read from abstracts or from others' tables. Another 8 measured centres have no finished calculation.", "known_error": "In tests in HSE06 on a few centres, the largest coupling of the atom with the most spin changed by up to 7% in a cell twice as large (5 centres, in SiC, AlN, Si₃N₄ and HfO₂), by up to 3% with a higher cutoff and finer grids (9 centres), and by under 1% when relaxed further (10). In the first two of those tests, weaker couplings changed by up to 11% and 6%. All of those were at the Γ point. For five more centres in smaller cells of InGaZnO₄, In₂O₃ and ZnO, three of them at a mean-value point, the higher cutoff and finer grids changed none by over 4%. In narrower gaps the spin reaches further, and the errors are larger: for Se⁺ in Si, in PBEsol, 512 sites on a mesh changed the nearest Si's coupling by about 20%, and a weaker one by over a factor of two. Each PAW file was tested on a few small radicals or free ions, against all-electron X2C in PySCF in the same functional, with the coupling's operator by our own code. Each isotope below has VASP's error in a for the worst test with s-like spin, and for the worst with pure p or d spin, whose a comes from polarisation alone, where there was such a test. Those errors are percentages of the all-electron HSE06 value, and a positive one lies on the side away from zero. With p or d spin, much of r²SCAN's and PBEsol's difference from HSE06 in a is this error in the core's treatment, so b and the atoms' spins compare the functionals more fairly. The field gradients weren't tested in that way. Quadrupole couplings of B, Zn, Ga, Ge and In may be somewhat off. Searching 61 defects again, with three times the random moves, found a lower state at 7 of their 183 stable charges (4%).", "definitions": "Couplings are for H = S·A·I, with the state's whole spin S, and include the sign of the isotope's magnetic moment. The isotropic part a is the contact term. The axial part b is half of the dipolar principal value of largest size, so an axial tensor has a + 2b along its axis and a − b across it. At g = 2, 28.0 MHz splits a line by 1 mT. Vzz is the electric field gradient's principal value of largest size, and η is |Vxx − Vyy|/|Vzz|. In the methods other than HSE06, b and Vzz are from the principal values whose axes lie nearest to HSE06's. An atom's spin is the net spin, in electrons, of all the space that is nearer to it than to any other atom, so a vacancy's is shared among its neighbours. The parts by angular momentum are those within its PAW sphere, which misses much of a diffuse orbital and can take in some of a neighbour's. Places are in Å from the defect's middle. They and the axes are in the Cartesian frame of the primitive cell below. A small v is a vacancy.", "notes": ["In the search this charge was never the lowest, at any Fermi level in the gap, so it would be seen only out of equilibrium, as after light or irradiation.", "The quadrupole coupling of Al may be somewhat too small, through its PAW file."], "structure_in_HSE06": {"in_words": "One N lies between the sites, with 1 O at 1.42 Å, 2 Al at 1.88 to 1.90 Å and 1 Ca at 2.40 Å. One Ca lies 0.48 Å from a 6-fold site of Al, with 5 O at 2.09 to 2.50 Å and 1 N at 2.40 Å. A 4-fold site of O is empty, 1.09 Å from the N and 1.45 Å from the Ca. Those two atoms are 2.40 Å apart.", "atoms_as_element_x_y_z_spin": ["N -0.14 1.13 0.11 0.60", "Ca 0.38 -1.18 -0.28 0.00", "O -0.41 2.53 0.15 0.07", "Al 0.58 1.30 1.84 0.00", "Al 0.45 1.33 -1.68 0.00", "Al -2.09 -0.01 1.15 0.02", "O 2.38 -1.57 0.23 0.00", "O -0.56 -3.00 0.20 0.00", "O 2.03 1.30 0.28 0.25", "O -1.05 -1.41 -2.06 0.00", "O 1.25 -0.13 -2.13 0.00", "O 1.24 -2.72 -2.05 0.00", "O -1.26 1.45 -2.11 0.00", "O -1.18 1.21 2.41 0.01", "O -1.12 -1.27 2.22 0.00"]}, "spin_on_all_atoms_by_element": {"HSE06": {"Al": 0.03, "Ca": 0.0, "N": 0.59, "O": 0.38}, "DD-PBE0": {"Al": 0.02, "Ca": 0.0, "N": 0.62, "O": 0.36}, "r²SCAN": {"Al": 0.03, "Ca": 0.0, "N": 0.58, "O": 0.4}, "PBEsol": {"Al": 0.04, "Ca": 0.0, "N": 0.52, "O": 0.44}}, "isotopes": {"¹⁴N": {"I": "1", "γ/2π_MHz/T": 3.078, "Q_barn": 0.02044, "natural_abundance_percent": 99.632, "tests_on_radicals": {"with s-like spin": {"all_electron_a_in_HSE06_MHz": 127, "VASP's_error_percent": {"HSE06": 2, "r²SCAN": 13, "PBEsol": 5}}, "with pure p spin": {"all_electron_a_in_HSE06_MHz": 26.2, "VASP's_error_percent": {"HSE06": 6, "r²SCAN": 67, "PBEsol": 22}}, "VASP's_error_in_b_in_HSE06_percent": 3}}, "⁴³Ca": {"I": "7/2", "γ/2π_MHz/T": -2.869, "Q_barn": -0.0408, "natural_abundance_percent": 0.135, "tests_on_radicals": {"with s-like spin": {"all_electron_a_in_HSE06_MHz": -299, "VASP's_error_percent": {"HSE06": 2, "r²SCAN": 3, "PBEsol": 3}}, "VASP's_error_in_b_in_HSE06_percent": -3}}, "¹⁷O": {"I": "5/2", "γ/2π_MHz/T": -5.774, "Q_barn": -0.0256, "natural_abundance_percent": 0.038, "tests_on_radicals": {"with s-like spin": {"all_electron_a_in_HSE06_MHz": -275, "VASP's_error_percent": {"HSE06": 3, "r²SCAN": 15, "PBEsol": 6}}, "with pure p spin": {"all_electron_a_in_HSE06_MHz": -58.8, "VASP's_error_percent": {"HSE06": 5, "r²SCAN": 69, "PBEsol": 19}}, "VASP's_error_in_b_in_HSE06_percent": 2}}, "²⁷Al": {"I": "5/2", "γ/2π_MHz/T": 11.103, "Q_barn": 0.1466, "natural_abundance_percent": 100.0, "tests_on_radicals": {"with s-like spin": {"all_electron_a_in_HSE06_MHz": 640, "VASP's_error_percent": {"HSE06": -1, "r²SCAN": -5, "PBEsol": 0}}, "with pure p spin": {"all_electron_a_in_HSE06_MHz": -118, "VASP's_error_percent": {"HSE06": 4, "r²SCAN": 11, "PBEsol": -4}}, "VASP's_error_in_b_in_HSE06_percent": 0}}}, "about_the_shells": "No symmetry was imposed on the runs. The approximate point group has those of the crystal's operations that keep the nearby atoms within 0.07 Å (0.2 Å in a flexible network, if its bonds match), and the main spins and their couplings within 15%, in HSE06 or on a mesh if one was run. Spins and tensors are averaged over it, since the supercell and its k-point often have less symmetry than the defect. Where they split like nuclei by more than that, the group found is too low. A shell is the nuclei of one element that lie about as far from the defect's middle and whose principal values match within about 5% of the largest, by symmetry or by chance. Its values are their mean, and its place, neighbours and axis are those of one of them. Only the defect's own atoms, those with the most spin and the most strongly coupled are given, and none that lies nearly as close to the defect's image in the next cell. The values are for one frozen structure, whose spin can be gathered on fewer atoms than ESR finds. A real centre that hops or tunnels between like distortions shows their average, and one on another of the host's sites may differ.", "approximate_point_group": "C1", "shells": [{"nucleus": "¹⁴N", "count": 1, "role": "the defect's own and the one with the most spin in HSE06", "place_Å": "-0.14 1.13 0.11", "neighbours": "1 O at 1.42 Å, 2 Al at 1.88 to 1.90 Å and 1 Ca at 2.40 Å", "spin_on_each_atom": {"HSE06": 0.595, "DD-PBE0": 0.617, "r²SCAN": 0.577, "PBEsol": 0.521}, "spin_in_its_sphere_in_HSE06": {"s": 0.018, "p": 0.431}, "isotropic_a_MHz": {"HSE06": 30.1, "DD-PBE0": 32.7, "r²SCAN": 47.5, "PBEsol": 21.1}, "core's_part_of_a_in_HSE06_MHz": -33.8, "axial_b_MHz": {"HSE06": 34.0, "DD-PBE0": 35.2, "r²SCAN": 33.7, "PBEsol": 29.1}, "principal_values_in_HSE06_MHz": [98.1, -4.51, -3.4], "axis_of_b_in_HSE06": "0.99 0.14 0.02", "quadrupole_coupling_eQVzz/h_MHz": {"HSE06": -6.69, "DD-PBE0": -6.81, "r²SCAN": -6.72, "PBEsol": -6.21}, "η_in_HSE06": 0.79}, {"nucleus": "⁴³Ca", "count": 1, "role": "the defect's own", "place_Å": "0.38 -1.18 -0.28", "from_the_nearest_atom_with_the_most_spin_Å": 2.4, "neighbours": "5 O at 2.09 to 2.50 Å and 1 N at 2.40 Å", "spin_on_each_atom": {"HSE06": -0.001, "DD-PBE0": -0.001, "r²SCAN": -0.001, "PBEsol": 0.001}, "spin_in_its_sphere_in_HSE06": {"s": -0.001, "d": -0.001}, "isotropic_a_MHz": {"HSE06": 1.26, "DD-PBE0": 1.42, "r²SCAN": 1.47, "PBEsol": 0.72}, "axial_b_MHz": {"HSE06": -0.15, "DD-PBE0": -0.14, "r²SCAN": -0.2, "PBEsol": -0.19}, "principal_values_in_HSE06_MHz": [1.49, 1.33, 0.97], "axis_of_b_in_HSE06": "0.99 0.10 -0.12", "quadrupole_coupling_eQVzz/h_MHz": {"HSE06": -5.96, "DD-PBE0": -6.01, "r²SCAN": -5.92, "PBEsol": -5.9}, "η_in_HSE06": 0.36}, {"nucleus": "¹⁷O", "count": 1, "place_Å": "2.03 1.30 0.28", "from_the_nearest_atom_with_the_most_spin_Å": 2.18, "neighbours": "3 Al at 1.85 to 2.13 Å", "spin_on_each_atom": {"HSE06": 0.251, "DD-PBE0": 0.242, "r²SCAN": 0.253, "PBEsol": 0.263}, "spin_in_its_sphere_in_HSE06": {"s": 0.013, "p": 0.217}, "isotropic_a_MHz": {"HSE06": -97.3, "DD-PBE0": -102, "r²SCAN": -104, "PBEsol": -78.7}, "core's_part_of_a_in_HSE06_MHz": 34.9, "axial_b_MHz": {"HSE06": -42.3, "DD-PBE0": -41.3, "r²SCAN": -42.6, "PBEsol": -42.3}, "principal_values_in_HSE06_MHz": [-182, -55.4, -54.6], "axis_of_b_in_HSE06": "0.97 0.17 0.19", "quadrupole_coupling_eQVzz/h_MHz": {"HSE06": 3.57, "DD-PBE0": 3.52, "r²SCAN": 3.44, "PBEsol": 3.41}, "η_in_HSE06": 0.73}, {"nucleus": "¹⁷O", "count": 1, "place_Å": "-0.41 2.53 0.15", "from_the_nearest_atom_with_the_most_spin_Å": 1.42, "neighbours": "1 N at 1.42 Å and 2 Al at 1.87 to 2.07 Å", "spin_on_each_atom": {"HSE06": 0.071, "DD-PBE0": 0.068, "r²SCAN": 0.075, "PBEsol": 0.082}, "spin_in_its_sphere_in_HSE06": {"s": 0.001, "p": 0.053}, "isotropic_a_MHz": {"HSE06": -8.67, "DD-PBE0": -9.87, "r²SCAN": -15.0, "PBEsol": -4.15}, "core's_part_of_a_in_HSE06_MHz": 9.88, "axial_b_MHz": {"HSE06": -15.5, "DD-PBE0": -15.4, "r²SCAN": -15.4, "PBEsol": -15.7}, "principal_values_in_HSE06_MHz": [-39.6, 8.69, 4.87], "axis_of_b_in_HSE06": "0.99 0.01 -0.13", "quadrupole_coupling_eQVzz/h_MHz": {"HSE06": -13.9, "DD-PBE0": -14.0, "r²SCAN": -13.7, "PBEsol": -12.9}, "η_in_HSE06": 0.49}, {"nucleus": "²⁷Al", "count": 1, "place_Å": "-2.03 2.72 -0.77", "from_the_nearest_atom_with_the_most_spin_Å": 2.63, "neighbours": "6 O at 1.83 to 2.01 Å", "spin_on_each_atom": {"HSE06": 0.005, "DD-PBE0": 0.004, "r²SCAN": 0.005, "PBEsol": 0.006}, "spin_in_its_sphere_in_HSE06": {"s": 0.002, "p": 0.002, "d": 0.001}, "isotropic_a_MHz": {"HSE06": 16.2, "DD-PBE0": 15.7, "r²SCAN": 17.0, "PBEsol": 18.6}, "axial_b_MHz": {"HSE06": 1.7, "DD-PBE0": 1.68, "r²SCAN": 1.72, "PBEsol": 1.8}, "principal_values_in_HSE06_MHz": [19.6, 14.6, 14.3], "axis_of_b_in_HSE06": "0.80 -0.32 0.51", "quadrupole_coupling_eQVzz/h_MHz": {"HSE06": 1.73, "DD-PBE0": 1.75, "r²SCAN": 1.65, "PBEsol": 1.64}, "η_in_HSE06": 0.34}, {"nucleus": "¹⁷O", "count": 1, "place_Å": "-2.83 1.32 0.17", "from_the_nearest_atom_with_the_most_spin_Å": 2.71, "neighbours": "4 Al at 1.82 to 2.02 Å", "spin_on_each_atom": {"HSE06": 0.021, "DD-PBE0": 0.021, "r²SCAN": 0.024, "PBEsol": 0.026}, "spin_in_its_sphere_in_HSE06": {"s": 0.001, "p": 0.018}, "isotropic_a_MHz": {"HSE06": -4.85, "DD-PBE0": -5.13, "r²SCAN": -6.36, "PBEsol": -3.8}, "core's_part_of_a_in_HSE06_MHz": 2.95, "axial_b_MHz": {"HSE06": -3.88, "DD-PBE0": -3.81, "r²SCAN": -4.31, "PBEsol": -4.28}, "principal_values_in_HSE06_MHz": [-12.6, -1.06, -0.87], "axis_of_b_in_HSE06": "0.85 -0.52 -0.09", "quadrupole_coupling_eQVzz/h_MHz": {"HSE06": 2.74, "DD-PBE0": 2.75, "r²SCAN": 2.62, "PBEsol": 2.54}, "η_in_HSE06": 0.75}, {"nucleus": "²⁷Al", "count": 1, "place_Å": "0.58 1.30 1.84", "from_the_nearest_atom_with_the_most_spin_Å": 1.88, "neighbours": "4 O at 1.75 to 2.13 Å and 1 N at 1.88 Å", "spin_on_each_atom": {"HSE06": -0.002, "DD-PBE0": -0.003, "r²SCAN": -0.002, "PBEsol": 0.0}, "spin_in_its_sphere_in_HSE06": {"s": -0.001, "d": 0.001}, "isotropic_a_MHz": {"HSE06": -5.39, "DD-PBE0": -6.88, "r²SCAN": -4.51, "PBEsol": -0.07}, "axial_b_MHz": {"HSE06": 2.34, "DD-PBE0": 2.39, "r²SCAN": 2.11, "PBEsol": 2.16}, "principal_values_in_HSE06_MHz": [-7.9, -7.57, -0.71], "axis_of_b_in_HSE06": "0.42 0.01 0.91", "quadrupole_coupling_eQVzz/h_MHz": {"HSE06": 8.79, "DD-PBE0": 8.87, "r²SCAN": 8.5, "PBEsol": 8.53}, "η_in_HSE06": 0.8}, {"nucleus": "²⁷Al", "count": 1, "place_Å": "2.98 -0.09 1.04", "from_the_nearest_atom_with_the_most_spin_Å": 3.47, "neighbours": "6 O at 1.80 to 2.03 Å", "spin_on_each_atom": {"HSE06": 0.002, "DD-PBE0": 0.001, "r²SCAN": 0.002, "PBEsol": 0.003}, "spin_in_its_sphere_in_HSE06": {"s": -0.001, "d": 0.001}, "isotropic_a_MHz": {"HSE06": -5.07, "DD-PBE0": -5.33, "r²SCAN": -5.08, "PBEsol": -3.59}, "axial_b_MHz": {"HSE06": 1.2, "DD-PBE0": 1.14, "r²SCAN": 1.19, "PBEsol": 1.34}, "principal_values_in_HSE06_MHz": [-6.54, -6.0, -2.66], "axis_of_b_in_HSE06": "-0.40 0.82 -0.41", "quadrupole_coupling_eQVzz/h_MHz": {"HSE06": -4.67, "DD-PBE0": -4.71, "r²SCAN": -4.48, "PBEsol": -4.51}, "η_in_HSE06": 0.71}], "agreement_between_methods": {"about": "Each is against HSE06. The overlap is 1 − Σ|s − s′|/Σ(|s| + |s′|) over all atoms, and is 1 where their spins are the same. The counts and the mean are over the shells above that have a principal value of 5 MHz or more in HSE06, and the mean is of the changes' sizes, in the principal value whose axis lies nearest to that of HSE06's largest.", "DD-PBE0": {"overlap_of_the_atoms'_spins": 0.98, "shells_with_the_same_sign_of_a": "7 of 7", "same_strongest_shell": true, "mean_change_in_the_largest_principal_value_percent": 5}, "r²SCAN": {"overlap_of_the_atoms'_spins": 0.98, "shells_with_the_same_sign_of_a": "7 of 7", "same_strongest_shell": true, "mean_change_in_the_largest_principal_value_percent": 11}, "PBEsol": {"overlap_of_the_atoms'_spins": 0.93, "shells_with_the_same_sign_of_a": "7 of 7", "same_strongest_shell": true, "mean_change_in_the_largest_principal_value_percent": 20}}, "host_crystal": {"space_group": "R-3c", "primitive_cell_Å": ["-4.7596 0.0000 0.0000", "2.3798 -4.1219 0.0000", "-2.3798 1.3740 4.3321"], "supercell_matrix": [[-2, -3, -1], [0, 2, -1], [3, 0, -1]], "nearest_image_Å": 12.7}, "run_times": ["a rough start in PBEsol or PBEsol+U, an HSE06 relaxation, and the couplings in HSE06 and then in the three other methods, in VASP (190 atoms): 5,671 s on 16 vCPUs (AMD EPYC)."]}